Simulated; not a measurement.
{"formula": "Ag3NiF7", "space_group": "C2/m", "property": "dielectric response", "method": {"name": "PBEsol+U (U = 5 eV on Ag and 6.2 eV on Ni) perturbation theory, at 0 K, in its magnetic order", "program": "dft", "known_error": "In our tests of PBEsol on magnetic insulators, nearly all with a U, the electronic permittivity was typically 17% above the measured one (17 crystals, whose mean errors ran from 5 to 40%), and the static one typically 15% off, mostly too high, and at worst by about 43% (19, many measured at room temperature), but no tested crystal had a moment on a 4d or 5d metal."}, "notes": ["The indices and the reflectance, at normal incidence, hold well below the gap and above the vibrations, and the polarisability is by Clausius and Mossotti's relation. A single permittivity is a mean over directions, and the single index and the reflectance follow from the mean electronic permittivity. The principal indices are listed lowest first, and the birefringence is their spread.", "Tensors have x along a and y in the plane of a and b, and a Born tensor is that of the atom at its site's listed position, with a row for each direction of the field. An element's sites are numbered in the structure's order.", "The listed frequencies are harmonic, at Γ and transverse, with each degenerate set given once, and a negative one is imaginary. Stability away from Γ wasn't calculated.", "The remaining notes are on the crystal's structure and ground state.", "r²SCAN+U can choose the wrong magnetic order, or give one to a crystal that really has none."], "caution": "Some of these results are doubtful; see the notes after them.", "values": {"static_permittivity": null, "electronic_permittivity": 18.3, "ionic_permittivity": null, "refractive_index": 4.28, "principal_refractive_indices": [2.012, 2.31, 6.757], "birefringence": 4.746, "reflectance_below_the_gap": 0.386, "electronic_polarisability_Å3_per_formula_unit": 30.2, "static_permittivity_tensor": null, "electronic_permittivity_tensor": [[5.15, 0, -0.46], [0, 45.7, 0], [-0.46, 0, 4.24]], "born_charges_e": [{"site": "Ag1", "mean": 2.12, "tensor": [[2.62, 0, 0.37], [0, 1.66, 0], [0.73, 0, 2.08]]}, {"site": "Ag2", "mean": 1.11, "tensor": [[1.77, 0, -0.01], [0, -0.33, 0], [-0.44, 0, 1.91]]}, {"site": "Ni", "mean": 2.5, "tensor": [[2.31, 0, -0.59], [0, 3.09, 0], [-0.19, 0, 2.12]]}, {"site": "F1", "mean": 0.31, "tensor": [[-0.54, 0, 0.01], [0, 2.16, 0], [-0.01, 0, -0.7]]}, {"site": "F2", "mean": -1.22, "tensor": [[-1.97, 0, -0.44], [0, -0.74, 0], [-0.26, 0, -0.96]]}, {"site": "F3", "mean": -1.18, "tensor": [[-0.99, 0.12, 0.28], [-0.54, -1.19, 0.68], [0.22, -0.01, -1.35]]}], "infrared_active_frequencies_cm-1": [-43, 67, 80, 86, 107, 152, 157, 187, 198, 223, 230, 273, 286, 330, 374, 380, 410, 479], "permittivity_that_each_adds": null, "other_optical_frequencies_cm-1": [-20, 61, 87, 157, 160, 185, 220, 270, 302, 347, 389, 448], "highest_polar_longitudinal_frequency_cm-1": 516}, "structure": {"cell": {"a": 7.875, "b": 6.911, "c": 6.232, "beta": 119.62}, "sites": [["Ag", "2a", 0, 0, 0], ["Ag", "4h", 0, 0.3045, 0.5], ["Ni", "2b", 0, 0.5, 0], ["F", "2c", 0, 0, 0.5], ["F", "4i", 0.2868, 0, 0.0803], ["F", "8j", 0.1112, 0.2891, 0.2467]], "relaxed_in": "r²SCAN+U (U = 2.4 eV on Ni)", "starting_structure": "a calculated one from the Alexandria database"}, "ground_state": {"method": "r²SCAN+U", "program": "dft", "energy_above_hull_meV_per_atom": 55, "magnetic_order": "antiferromagnetic"}, "notes_on_the_results": {"notes": ["For one entry of the Born tensor of the site F1, PBEsol+U, on its own structure, gives 2.16 e and HSE06 gives −13.93 e. So large a difference is rare in our runs, and either calculation's Born charges may be far off, as may any figure that rests on them.", "In r²SCAN+U the gap is under 0.3 eV, so the crystal was relaxed again in PBEsol+U, with a U of 5 eV on Ag and 6.2 eV on Ni. These results are for that crystal, and the structure that is given is the one from which it began. The new cell is 0.6% larger, and its gap on the k-mesh is 0.51 eV.", "The least direct gap is only 0.60 eV in PBEsol+U, whose gaps are usually too narrow, so the electronic permittivity and the figures that grow with it may be too large. In our tests r²SCAN's ε∞ was 7% above measurement in GaAs, but 29% in Cu₂O, whose band edge has d states.", "The static permittivity is too unsure to count as a result. A vibration at Γ is imaginary, at 43i cm⁻¹, so in PBEsol+U the crystal would distort, unless zero-point motion or heat holds it. The ions' response holds only at a minimum. Moving the atoms along the vibration at 43i cm⁻¹ would lower the space group to Cm. From the electrons and the real vibrations alone, the static permittivity would be 49.0 along b, and from 7.61 to 13.2 in the plane of a and c, with a mean of 23.3. That leaves out a polar vibration that came out imaginary or at zero, so a real crystal's value may be far higher for a field along that vibration's dipole.", "The lowest optical vibration's kinetic energy is 70% F and 29% Ag, and the highest one's 86% F and 11% Ag.", "By site, the lowest vibration's kinetic energy is 66% F1 and 26% Ag1.", "With so narrow a gap the electronic permittivity can be far off.", "The structure's symmetry forbids piezoelectricity.", "A separate calculation in HSE06, on the structure that is given, gave a mean electronic permittivity of 8.93. HSE06 was usually the nearer to measurement in our tests on magnets, so this record's electronic permittivity and indices may be too high by more than its known error says. But with so narrow a gap HSE06's can be far off too.", "The remaining notes are on the crystal's structure and ground state.", "The crystal has moments on Ag, which has no U, and in our tests on such compounds so narrow a gap in r²SCAN+U was typically a seventh of HSE06's."]}, "run_times": {"this_property": ["PBEsol+U single point, 4 runs (44 atoms, spin-polarised): from 13 s (18 k-points) to 92 s (96 k-points) on 16 vCPUs, summing to 3.1 min.", "PBEsol+U search for the lowest filling of the orbitals (44 atoms, 6 k-points, spin-polarised, light settings): 2.7 min on 16 vCPUs (Intel Xeon).", "PBEsol+U relaxation (44 atoms, 40 k-points, spin-polarised, 11 steps): 2.1 min on 16 vCPUs (Intel Xeon).", "PBEsol+U single point with band energies, 2 runs (44 atoms, 72 k-points, spin-polarised): 2.2 min (bands at 108 k-points) and 3.4 min (bands at 66 k-points) on 16 vCPUs (Intel Xeon).", "PBEsol+U DFPT Γ-point phonons, permittivity and Born charges with their ground state (44 atoms, 72 k-points, further k-points of its own for the field's response, spin-polarised): 40 min on 16 vCPUs (AMD EPYC).", "Together these used 14 vCPU-hours."]}}